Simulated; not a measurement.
{"material": "amorphous Ta₀.₉Y₀.₁O₂.₄ on monolayer WS₂", "family": "amorphous insulators on monolayer channels", "design": {"channel": "WS2", "host": "Ta", "guest": "Y", "share": 0.1, "nitrogen": 0}, "what": "one periodic stack of amorphous Ta₀.₉Y₀.₁O₂.₄ and monolayer WS₂, with two interfaces", "formula": "Ta29W12Y3H8O81S24", "method": "A stack is periodic, with one perfect trigonal prismatic sheet of 12 formula units between the two faces of a film of the insulator. The film was melted and quenched alone by the learned potential PET-MAD, with every mass set to 25 u, and four hydrogens on each face, which extra anions balance (two H₂O in an oxide). Restraints kept it within 21 Å, the anions apart, and each hydrogen on an anion near its face. That potential, with D3's dispersion, laid the sheet on the film and set the stack's height. Then r²SCAN+rVV10 relaxed its atoms for up to about eight steps at Γ, and r²SCAN at one other k-point lined up the sheet and the film's middle by the potentials at their atoms. The insulator's edges are medians over 6 cells of the glass alone, which PET-MAD quenched and r²SCAN relaxed. They are from PBE0 with 1/ε∞ of exact exchange, in one snapshot of PET-MAD's zero-point and 300 K vibrations. The sheet is cut from the 2H crystal, as r²SCAN+rVV10 relaxes that. Its edges are the free sheet's in HSE06, each moved as spin–orbit coupling moves r²SCAN's. The code is our DFT code, but for the crystal, the spin–orbit shifts and the glass's ε∞, which are VASP's.", "check_against_measurements": {"summary": "This method failed its check, against 20 barriers for holes by photoemission on MoS₂ and WS₂ of one or more layers. A change of insulator was 1.31 eV off (root mean square), where 0.5 was allowed and predicting no change gives 1.28. The values were 1.0 eV off, and the worst, one each of TiO₂ and ZnO, 2.5 eV. Three changes of channel on silica were 0.95 eV off, against 0.57. Six conduction edges by internal photoemission were from 0.4 eV too low to 1.4 eV too high. These figures are from before hydrogen was tethered to the anions in the melt. The channel's gap, which the barrier for electrons subtracts, is unchecked, as are the density, the permittivity and the bonds.", "properties": {}}, "caveats": ["The barriers rest on the dipoles of the film's faces, which the potential and the assumed amount of hydrogen set, and the standard errors leave that out. The potential feels no long-range field, and nothing keeps a film unpolarised. So a stack's barriers are for the film's middle, between faces whose own can differ by 2 eV. An insulator that is grown on a sheet may meet it quite differently, and its screening of the sheet's gap isn't included.", "A stack has a gap if r²SCAN gives it over 0.3 eV at its one k-point. The others are averaged in, and the mean is unsound if they are the majority.", "By our own rule, a cell is partly crystallised if its cations' strongest Bragg peak is over half a perfect crystal's. Glassy ones have 0.15 to 0.4 of it, and some lie between.", "The hybrid's gaps of these glasses can miss those of real films by about 2 eV either way. Silica's is 9.9 eV against a measured 8.9 (Afanas'ev and Stesmans, 2000).", "The quick quench leaves defects in some films, such as molecules of water, or silicon with under four anions."], "this_stack": {"electron_barrier_ev": 0.781, "hole_barrier_ev": 2.695, "r2scan_gap_at_one_k_point_ev": 2.282}, "mean_of_all_stacks": {"electron_barrier_ev": 0.688, "hole_barrier_ev": 2.789, "percent_with_a_gap": 100.0}, "partly_crystallised": false, "strongest_bragg_peak_of_the_cations": 0.295, "closest_pair_across_without_hydrogen": {"atoms": "S–O", "angstrom": 3.1}, "hydrogens_on_no_anion": 0, "oxygens_with_two_or_more_hydrogens": 1, "quench_ps": 14.1, "structure_from_learned_potential": {"lattice_angstrom": [[10.97, 0.0, 0.0], [-5.485, 9.5, 0.0], [0.0, 0.0, 26.333]], "sites_fractional": [["W", 0.1609, 0.659, 0.0544], ["S", 0.8258, 0.3245, 0.9954], ["S", 0.8266, 0.3253, 0.1135], ["W", 0.3266, 0.9921, 0.0541], ["S", 0.9936, 0.659, 0.9956], ["S", 0.9935, 0.6591, 0.1135], ["W", 0.1599, 0.1582, 0.0533], ["S", 0.8269, 0.8253, 0.9942], ["S", 0.8266, 0.8259, 0.1128], ["W", 0.3266, 0.4916, 0.0537], ["S", 0.9935, 0.1595, 0.9942], ["S", 0.9933, 0.1583, 0.1126], ["W", 0.4936, 0.8266, 0.0535], ["S", 0.1604, 0.4923, 0.9951], ["S", 0.1606, 0.4919, 0.1134], ["W", 0.4933, 0.3254, 0.0539], ["S", 0.1603, 0.9917, 0.9944], ["S", 0.1601, 0.9932, 0.1132], ["W", 0.6609, 0.6588, 0.0535], ["S", 0.3272, 0.3259, 0.9942], ["S", 0.3256, 0.3243, 0.1125], ["W", 0.8267, 0.9917, 0.0533], ["S", 0.4933, 0.6588, 0.9943], ["S", 0.4943, 0.6603, 0.112], ["W", 0.6593, 0.1586, 0.0542], ["S", 0.3261, 0.825, 0.9946], ["S", 0.3279, 0.8261, 0.1133], ["W", 0.8262, 0.4916, 0.0544], ["S", 0.4935, 0.159, 0.9948], ["S", 0.4932, 0.1594, 0.1135], ["W", 0.9937, 0.8262, 0.054], ["S", 0.6606, 0.4916, 0.9946], ["S", 0.6595, 0.4925, 0.1132], ["W", 0.9934, 0.3255, 0.054], ["S", 0.6601, 0.9929, 0.9943], ["S", 0.6609, 0.9926, 0.1125], ["Ta", 0.4287, 0.2038, 0.6135], ["Ta", 0.9564, 0.1871, 0.5229], ["O", 0.4214, 0.2091, 0.4734], ["O", 0.0041, 0.6612, 0.585], ["O", 0.4266, 0.9916, 0.4732], ["O", 0.5596, 0.4903, 0.4703], ["O", 0.6096, 0.4836, 0.7363], ["O", 0.9849, 0.0081, 0.7044], ["O", 0.3136, 0.4046, 0.4267], ["O", 0.8809, 0.4833, 0.3934], ["O", 0.7521, 0.133, 0.5313], ["O", 0.682, 0.7512, 0.6933], ["O", 0.605, 0.9205, 0.7502], ["Ta", 0.0421, 0.5061, 0.6061], ["O", 0.7279, 0.7414, 0.5237], ["Ta", 0.993, 0.434, 0.3519], ["O", 0.9828, 0.3622, 0.5605], ["O", 0.719, 0.6286, 0.3842], ["O", 0.8493, 0.2312, 0.3545], ["O", 0.1061, 0.9058, 0.4824], ["Ta", 0.5909, 0.0334, 0.6903], ["O", 0.945, 0.7144, 0.7002], ["Y", 0.4703, 0.9042, 0.4002], ["O", 0.1831, 0.1556, 0.4495], ["O", 0.9278, 0.852, 0.6122], ["O", 0.0932, 0.4648, 0.8087], ["O", 0.2359, 0.6497, 0.5792], ["O", 0.569, 0.1916, 0.659], ["O", 0.7846, 0.269, 0.8351], ["O", 0.2475, 0.0541, 0.6335], ["O", 0.5397, 0.7367, 0.4299], ["O", 0.3108, 0.5579, 0.2663], ["O", 0.4868, 0.0074, 0.8217], ["O", 0.6754, 0.18, 0.7435], ["Ta", 0.9326, 0.7093, 0.7765], ["O", 0.4511, 0.4834, 0.2101], ["O", 0.8471, 0.0675, 0.784], ["O", 0.9792, 0.4801, 0.9023], ["O", 0.4121, 0.8163, 0.3199], ["O", 0.5173, 0.1545, 0.5617], ["O", 0.1673, 0.6199, 0.363], ["O", 0.9173, 0.6302, 0.8426], ["O", 0.8324, 0.8058, 0.7775], ["O", 0.5599, 0.4004, 0.2872], ["O", 0.3012, 0.1379, 0.3767], ["O", 0.8452, 0.904, 0.4316], ["Ta", 0.6099, 0.1509, 0.498], ["O", 0.9373, 0.0087, 0.5281], ["O", 0.4011, 0.5768, 0.8415], ["O", 0.4901, 0.9076, 0.6321], ["O", 0.6675, 0.8557, 0.2138], ["O", 0.2393, 0.8057, 0.2555], ["O", 0.1621, 0.2947, 0.5234], ["O", 0.8876, 0.4755, 0.6506], ["Ta", 0.8305, 0.0817, 0.3946], ["Ta", 0.7322, 0.4864, 0.4294], ["O", 0.7589, 0.0338, 0.6748], ["Ta", 0.7898, 0.9254, 0.7314], ["O", 0.3915, 0.9545, 0.7159], ["O", 0.2997, 0.7307, 0.7851], ["Ta", 0.2318, 0.6554, 0.2954], ["Ta", 0.3397, 0.3256, 0.4868], ["O", 0.0269, 0.4987, 0.2853], ["O", 0.1723, 0.1523, 0.8767], ["O", 0.3908, 0.5186, 0.5273], ["O", 0.0067, 0.1039, 0.3685], ["Ta", 0.2721, 0.0228, 0.444], ["O", 0.7088, 0.3395, 0.4777], ["Ta", 0.6269, 0.7178, 0.3612], ["O", 0.314, 0.0991, 0.7894], ["O", 0.1217, 0.3708, 0.3619], ["Ta", 0.4589, 0.5003, 0.2828], ["Ta", 0.4266, 0.7481, 0.592], ["Ta", 0.2977, 0.2381, 0.8221], ["O", 0.4216, 0.3546, 0.6541], ["Ta", 0.9319, 0.4581, 0.8323], ["Ta", 0.4165, 0.9699, 0.276], ["O", 0.1211, 0.8375, 0.7833], ["O", 0.3698, 0.2813, 0.5617], ["O", 0.67, 0.0749, 0.4354], ["O", 0.2402, 0.3362, 0.7826], ["O", 0.8826, 0.5058, 0.7639], ["O", 0.4564, 0.6145, 0.6247], ["O", 0.3752, 0.1143, 0.2685], ["O", 0.4443, 0.5757, 0.3512], ["Ta", 0.2946, 0.5491, 0.7885], ["Ta", 0.3259, 0.9151, 0.7804], ["O", 0.0656, 0.1758, 0.6127], ["Ta", 0.6896, 0.0785, 0.8094], ["O", 0.5112, 0.0839, 0.338], ["O", 0.4746, 0.3689, 0.8485], ["O", 0.4046, 0.5678, 0.7283], ["Ta", 0.5412, 0.5552, 0.6883], ["Ta", 0.0591, 0.0234, 0.6403], ["O", 0.9422, 0.2003, 0.4541], ["O", 0.6341, 0.6843, 0.289], ["Ta", 0.5527, 0.6568, 0.4924], ["O", 0.5872, 0.3423, 0.3841], ["O", 0.141, 0.4596, 0.65], ["Y", 0.2665, 0.3956, 0.5996], ["O", 0.5485, 0.0011, 0.227], ["O", 0.8572, 0.6547, 0.467], ["O", 0.6873, 0.9805, 0.8691], ["O", 0.2672, 0.8976, 0.397], ["Ta", 0.1953, 0.2516, 0.3811], ["O", 0.6876, 0.9204, 0.3574], ["Ta", 0.9071, 0.8462, 0.4849], ["Y", 0.7181, 0.3793, 0.7076], ["O", 0.6872, 0.5424, 0.6368], ["Ta", 0.8812, 0.6617, 0.6341], ["Ta", 0.4625, 0.2368, 0.3308], ["O", 0.3194, 0.316, 0.3196], ["O", 0.5162, 0.7983, 0.5305], ["H", 0.6658, 0.8019, 0.2441], ["H", 0.5985, 0.9446, 0.2218], ["H", 0.3872, 0.5061, 0.1933], ["H", 0.6154, 0.7836, 0.1889], ["H", 0.9844, 0.5548, 0.9233], ["H", 0.6092, 0.9299, 0.8918], ["H", 0.119, 0.1793, 0.8982], ["H", 0.4898, 0.4646, 0.8519]]}, "structure_after_r2scan": {"lattice_angstrom": [[10.97, 0.0, 0.0], [-5.485, 9.5, 0.0], [0.0, 0.0, 26.333]], "sites_fractional": [["W", 0.1589, 0.6764, 0.0468], ["S", 0.824, 0.3422, 0.9872], ["S", 0.825, 0.3432, 0.1064], ["W", 0.3251, 0.01, 0.0467], ["S", 0.992, 0.6774, 0.9879], ["S", 0.9917, 0.6767, 0.1062], ["W", 0.1582, 0.1763, 0.0462], ["S", 0.8251, 0.8432, 0.9867], ["S", 0.8256, 0.8436, 0.106], ["W", 0.3247, 0.5094, 0.0468], ["S", 0.991, 0.1768, 0.9868], ["S", 0.9915, 0.1763, 0.1059], ["W", 0.4914, 0.8433, 0.0468], ["S", 0.1593, 0.5099, 0.9871], ["S", 0.1582, 0.5095, 0.1065], ["W", 0.4916, 0.3433, 0.0465], ["S", 0.1588, 0.0097, 0.9869], ["S", 0.1584, 0.0105, 0.1062], ["W", 0.659, 0.6764, 0.0465], ["S", 0.325, 0.3436, 0.9868], ["S", 0.3242, 0.3418, 0.1058], ["W", 0.8246, 0.0095, 0.0464], ["S", 0.4918, 0.6765, 0.9872], ["S", 0.4921, 0.6768, 0.1061], ["W", 0.6579, 0.1766, 0.0469], ["S", 0.325, 0.8432, 0.9871], ["S", 0.325, 0.8434, 0.1065], ["W", 0.8245, 0.5093, 0.0467], ["S", 0.4916, 0.1765, 0.9869], ["S", 0.4914, 0.177, 0.1064], ["W", 0.9919, 0.844, 0.0466], ["S", 0.6584, 0.5097, 0.9868], ["S", 0.6582, 0.5096, 0.1062], ["W", 0.9916, 0.3435, 0.0465], ["S", 0.6575, 0.0098, 0.9873], ["S", 0.6586, 0.0099, 0.1064], ["Ta", 0.4315, 0.209, 0.6146], ["Ta", 0.9594, 0.2005, 0.5352], ["O", 0.4219, 0.1985, 0.4804], ["O", 0.9691, 0.6468, 0.5619], ["O", 0.4251, 0.9833, 0.4812], ["O", 0.5566, 0.4878, 0.4765], ["O", 0.6714, 0.521, 0.7332], ["O", 0.9691, 0.9991, 0.6834], ["O", 0.3096, 0.3919, 0.4315], ["O", 0.878, 0.4766, 0.4018], ["O", 0.766, 0.1546, 0.5421], ["O", 0.6837, 0.7533, 0.6858], ["O", 0.6078, 0.9192, 0.745], ["Ta", 0.069, 0.5515, 0.5838], ["O", 0.7186, 0.7188, 0.5377], ["Ta", 0.9967, 0.4254, 0.3635], ["O", 0.0277, 0.4036, 0.5412], ["O", 0.7159, 0.6256, 0.3902], ["O", 0.853, 0.2217, 0.3712], ["O", 0.108, 0.9036, 0.4963], ["Ta", 0.5845, 0.0296, 0.6887], ["O", 0.938, 0.7026, 0.6892], ["Y", 0.4709, 0.8948, 0.412], ["O", 0.1858, 0.1453, 0.4547], ["O", 0.9387, 0.8383, 0.5988], ["O", 0.0995, 0.4528, 0.8075], ["O", 0.2403, 0.7163, 0.5623], ["O", 0.5696, 0.1929, 0.6588], ["O", 0.7909, 0.2669, 0.8323], ["O", 0.2288, 0.0906, 0.6182], ["O", 0.5336, 0.725, 0.4379], ["O", 0.307, 0.5416, 0.2729], ["O", 0.4933, 0.0021, 0.8178], ["O", 0.6785, 0.1818, 0.7405], ["Ta", 0.9158, 0.6911, 0.7654], ["O", 0.4548, 0.4779, 0.2152], ["O", 0.8534, 0.0747, 0.7734], ["O", 0.998, 0.5165, 0.8917], ["O", 0.4202, 0.7993, 0.3324], ["O", 0.5067, 0.1349, 0.5664], ["O", 0.1723, 0.5993, 0.3772], ["O", 0.8723, 0.5985, 0.8288], ["O", 0.847, 0.8192, 0.7669], ["O", 0.5601, 0.3872, 0.2931], ["O", 0.3036, 0.1246, 0.3831], ["O", 0.851, 0.9051, 0.4553], ["Ta", 0.6089, 0.1477, 0.5042], ["O", 0.9367, 0.0149, 0.5489], ["O", 0.3956, 0.5596, 0.8474], ["O", 0.4663, 0.8794, 0.6391], ["O", 0.6753, 0.8444, 0.2152], ["O", 0.2473, 0.7892, 0.2686], ["O", 0.1772, 0.266, 0.5339], ["O", 0.9217, 0.4932, 0.6366], ["Ta", 0.8393, 0.07, 0.4083], ["Ta", 0.7272, 0.4812, 0.4352], ["O", 0.7496, 0.0377, 0.6672], ["Ta", 0.7958, 0.9296, 0.7225], ["O", 0.3842, 0.9589, 0.7183], ["O", 0.3106, 0.7234, 0.7859], ["Ta", 0.2378, 0.6385, 0.3079], ["Ta", 0.342, 0.3184, 0.492], ["O", 0.0285, 0.4939, 0.2981], ["O", 0.1145, 0.1283, 0.8739], ["O", 0.373, 0.5162, 0.5301], ["O", 0.0044, 0.0837, 0.3785], ["Ta", 0.2675, 0.009, 0.4531], ["O", 0.7035, 0.3367, 0.485], ["Ta", 0.6164, 0.706, 0.367], ["O", 0.2879, 0.0651, 0.8018], ["O", 0.1202, 0.3498, 0.3627], ["Ta", 0.4596, 0.4866, 0.2878], ["Ta", 0.3969, 0.7229, 0.5984], ["Ta", 0.266, 0.2094, 0.8284], ["O", 0.4243, 0.3501, 0.6624], ["Ta", 0.9349, 0.4541, 0.8245], ["Ta", 0.426, 0.9542, 0.2867], ["O", 0.1074, 0.8015, 0.7777], ["O", 0.4279, 0.3277, 0.5655], ["O", 0.6716, 0.063, 0.4492], ["O", 0.246, 0.324, 0.7838], ["O", 0.9129, 0.4987, 0.7534], ["O", 0.4616, 0.6013, 0.6275], ["O", 0.3849, 0.098, 0.2759], ["O", 0.437, 0.5561, 0.3566], ["Ta", 0.3013, 0.5405, 0.7919], ["Ta", 0.3187, 0.9023, 0.7817], ["O", 0.0372, 0.2113, 0.6132], ["Ta", 0.694, 0.0777, 0.8039], ["O", 0.5136, 0.0707, 0.3486], ["O", 0.4292, 0.331, 0.8646], ["O", 0.4234, 0.559, 0.7342], ["Ta", 0.5539, 0.5558, 0.6889], ["Ta", 0.0329, 0.0357, 0.6169], ["O", 0.9542, 0.1911, 0.4655], ["O", 0.6293, 0.6738, 0.2951], ["Ta", 0.5475, 0.652, 0.5022], ["O", 0.5863, 0.3365, 0.3904], ["O", 0.2028, 0.5402, 0.6291], ["Y", 0.2759, 0.3878, 0.6063], ["O", 0.5587, 0.9831, 0.2388], ["O", 0.853, 0.6525, 0.4719], ["O", 0.7088, 0.9831, 0.862], ["O", 0.261, 0.8817, 0.4069], ["Ta", 0.1964, 0.2381, 0.3863], ["O", 0.6945, 0.9114, 0.3702], ["Ta", 0.905, 0.8263, 0.5044], ["Y", 0.7471, 0.3857, 0.6982], ["O", 0.6843, 0.5189, 0.6334], ["Ta", 0.8727, 0.6496, 0.6233], ["Ta", 0.4624, 0.2228, 0.3372], ["O", 0.3202, 0.2981, 0.3243], ["O", 0.5174, 0.7899, 0.5429], ["H", 0.6694, 0.7857, 0.2444], ["H", 0.608, 0.9282, 0.2282], ["H", 0.3946, 0.5029, 0.1968], ["H", 0.6252, 0.7767, 0.1886], ["H", 0.9897, 0.5898, 0.909], ["H", 0.6441, 0.9336, 0.8891], ["H", 0.0467, 0.1501, 0.8882], ["H", 0.4486, 0.4288, 0.8656]]}, "definitions": "The barrier for holes is the channel's valence edge less the insulator's, and that for electrons is the insulator's conduction edge less the channel's. By our own rule, the glass's valence edge passes over one filled level for every 20 anions, which in oxides usually puts it 0.2 to 0.7 eV under the highest, and with nitrogen can put it further. Its conduction edge passes over up to as many empty levels that are spread over fewer than ten atoms.", "run_times": ["r²SCAN and HSE06 on the channel in our DFT code, 2 runs (3 to 12 atoms): 22 to 28 s each on 16 vCPUs (AMD EPYC, Intel Xeon).", "melt, quench and vibrations of the glass with PET-MAD, 6 runs (102 atoms): 2,096 to 2,597 s each on 4 vCPUs (AMD EPYC).", "r²SCAN relaxation of the glass in our DFT code, 6 runs (102 atoms): 348 to 755 s each on 16 vCPUs (AMD EPYC).", "levels of the glass in our DFT code, once with HSE06 and twice with dielectric-dependent PBE0, 6 runs (102 atoms): 241 to 563 s each on 16 vCPUs (AMD EPYC).", "melt and quench of the film with PET-MAD, 16 runs (121 atoms): 1,140 to 2,093 s each on 4 vCPUs (AMD EPYC, Intel Xeon).", "relaxation of the sheet on the film with PET-MAD and D3, 16 runs (157 atoms): 261 to 845 s each on 4 vCPUs (AMD EPYC, Intel Xeon).", "r²SCAN+rVV10 relaxation of the stack in our DFT code, 16 runs (157 atoms): 61 to 223 s each on 16 vCPUs (AMD EPYC, Intel Xeon)."]}